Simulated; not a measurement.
{"formula": "Y2Mo3O12", "space_group": "Pba2", "property": "surface energy and band edges", "of": {"face": "(1 0 0)", "termination": "O (out of 4 O), with O at 0.99 Å, half a plane of Y2Mo2O2 at 1.19 Å, 3 O (out of 4 O) at 2.48 Å and O at 2.72 Å beneath it as cut"}, "method": {"name": "r²SCAN on a slab, with HSE06 for the band edges that are marked so", "program": "dft", "known_error": "In our tests on ten faces, ionisation energies were on average 0.4 eV off in HSE06 and 0.8 in r²SCAN, and up to 1.1 and 1.7 too low (MgO), and seven faces' affinities 0.3 and 0.4 eV off on average, and up to 0.9 and 1.2; the surface energy is untested."}, "notes": ["The band edges are the crystal's own, and leave out the face's states in the gap.", "The cut isn't flat, but goes round some atoms.", "The cut breaks 9.1 Y–O (2.24 to 2.41 Å) bonds per nm², for the two new faces together.", "The slab is bare and stoichiometric. A learned potential (PET-OMat) chose its cut and starting positions, from which r²SCAN relaxed it, with its middle held. A reconstruction may have been missed.", "The remaining notes are on the crystal's structure and ground state.", "A real form can lie above another if it is made at high pressure or temperature. DFT can also misrank two forms, as r²SCAN puts rutile above anatase, and hcp Co above bcc.", "In a wide-gap oxide of Ti, V, Nb, Ta, Mo or W, the gap in r²SCAN is typically 0 to 15% below the measured edge of absorption, by our tests."], "caution": "Some of these results are doubtful; see the notes after them.", "structure": {"cell": {"a": 10.319, "b": 10.353, "c": 10.601}, "sites": [["Y", "4c", 0.0067, 0.1876, 0], ["Y", "4c", 0.1878, 0.5038, 0.4744], ["Mo", "4c", 0.0026, 0.7937, 0.38], ["Mo", "4c", 0.205, 0.5119, 0.0936], ["Mo", "4c", 0.2422, 0.7563, 0.7368], ["O", "4c", 0.0065, 0.3726, 0.4284], ["O", "4c", 0.0224, 0.1951, 0.2166], ["O", "4c", 0.1188, 0.1168, 0.4566], ["O", "4c", 0.1141, 0.3854, 0.0278], ["O", "4c", 0.122, 0.8291, 0.8306], ["O", "4c", 0.1279, 0.9945, 0.0476], ["O", "4c", 0.1446, 0.1807, 0.837], ["O", "4c", 0.1546, 0.665, 0.0419], ["O", "4c", 0.1589, 0.8475, 0.4185], ["O", "4c", 0.1695, 0.6421, 0.6363], ["O", "4c", 0.1823, 0.3746, 0.6427], ["O", "4c", 0.1921, 0.5105, 0.2583]], "relaxed_in": "r²SCAN", "starting_structure": "a measured one from the Crystallography Open Database", "slab": {"atoms": 136, "thickness_A": 20.6, "surface_cell": {"a": 10.35, "b": 10.6, "gamma": 90.0}}}, "values": {"surface_energy_J_per_m2": 0.63, "ionisation_energy_eV": 7.84, "electron_affinity_eV": 3.86, "ionisation_energy_hse06_eV": 8.59, "electron_affinity_hse06_eV": 3.55, "gap_at_face_eV": 3.45, "filled_surface_states_above_valence_top_eV": 0.53, "tensile_surface_stress_averaged_over_directions_N_per_m": 0.0, "outer_atoms_move_out_from_slab_middle_A": {"O": 0.11}}, "ground_state": {"method": "r²SCAN", "program": "dft", "energy_above_hull_meV_per_atom": 7, "magnetic_order": "none"}, "notes_on_the_results": {"notes": ["The surface stress isn't converged with thickness: a thinner slab gives 0.2 N/m.", "The remaining notes are on the crystal's structure and ground state.", "The crystal lies 7 meV per atom above another structure of this formula, one built by analogy with a form of Sm₂Mo₃O₁₂, in space group C2/c."]}, "run_times": {"this_property": ["The learned potential PET-OMat, first guess at the structure, which DFT may not use (68 atoms): 15 s on 4 vCPUs (Intel Xeon).", "The learned potential PET-OMat, screening and relaxations of candidate slabs, 5 runs: from 1.7 min (at most 128 atoms, 1 face) to 16 min (at most 200 atoms, 4 faces) on 16 vCPUs, summing to 31 min.", "r²SCAN single point, 11 runs: from 16 s (68 atoms, 12 k-points) to 64 s (136 atoms, 4 k-points, cell with vacuum) on 16 vCPUs (AMD EPYC), summing to 6.4 min.", "r²SCAN single point (68 atoms, 12 k-points): 84 s on 4 vCPUs (Intel Xeon).", "r²SCAN relaxation in a fixed cell, 6 runs (4 k-points, cell with vacuum): from 34 s (68 atoms, 6 steps) to 2.1 min (136 atoms, 7 steps) on 16 vCPUs, summing to 7.8 min.", "r²SCAN single point with band energies, 4 runs: from 15 s (68 atoms, 8 k-points, bands at 1 k-point) to 3.2 min (136 atoms, 4 k-points, bands at 12 k-points, cell with vacuum) on 16 vCPUs (AMD EPYC), summing to 8.9 min.", "r²SCAN single point with band energies (68 atoms, 4 k-points, bands at 1 k-point): 35 s on 4 vCPUs (AMD EPYC).", "HSE06 single point with band energies (68 atoms, 4 k-points, bands at 2 k-points): 37 s on 32 vCPUs (AMD EPYC).", "HSE06 single point, 2 runs (68 atoms, 4 k-points, cell with vacuum): 3.5 to 5.2 min each on 16 vCPUs.", "Together these used 17 vCPU-hours.", "These runs were for 3 cuts of its faces together."]}}